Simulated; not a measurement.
{"material": "amorphous Tb₀.₉Sc₀.₁O₁.₅ on 4H-SiC", "family": "amorphous insulators on GaN and silicon carbide", "design": {"channel": "4H-SiC", "host": "Tb", "guest": "Sc", "share": 0.1, "nitrogen": 0}, "what": "one cell of amorphous Tb₀.₉Sc₀.₁O₁.₅", "formula": "Sc4Tb36O60", "method": "Quenched from the melt with the learned potential PET-MAD, which also gave the vibrations, and relaxed with its cell in r²SCAN (our DFT code). The gap with vibrations is from one snapshot, so its difference from the gap at rest is noisy. A gap is at Γ. It passes over one filled level for every 20 anions, and up to as many empty ones that are spread over fewer than ten atoms. The optical permittivity is from r²SCAN in VASP.", "check_against_measurements": {"summary": "Barriers for holes were compared with 18 photoemission values from three groups, mostly of simple oxides on GaN. A change of insulator within one group's values was 0.63 eV off, against 1.03 eV for predicting no change, but among the metal oxides alone it was hardly better than predicting no change. Barriers for electrons failed the same check (1.6 eV off, no better than no change), and oxynitrides, the interface's own dipole and the other properties are unchecked.", "properties": {"barrier for holes": {"bar": "missed, with an error in a change of 0.63 eV, where 0.5 was allowed and predicting no change gives 1.03", "least_change_taken_as_resolved": "0.65 eV"}}, "failed": {"barrier for electrons": "an error in a change of 1.63 eV, against a bar of 0.50 and 1.60 for predicting no change"}}, "known_limit": "Against 12 measured cases on GaN and SiC, ten of this method's conduction edges were within about 0.8 eV, as often high as low. MgO's was about 3 eV too low, and that of an oxide of Al and Ti 1.5 eV too high. So a change in the barrier for electrons between insulators was no better than predicting none. Where our DFT code holds a lanthanide's 4f shell in the core, it uses pslibrary's PAW files with an added f projector. That projector was set by agreement with VASP, so a repeat in VASP isn't wholly independent.", "caveats": ["The learned potential treated Tb as Y. DFT has Tb with its 4f shell in the core, so the edges leave out any 4f levels.", "By our own rule, a cell is partly crystallised if its cations' strongest Bragg peak is over half a perfect crystal's. Glassy ones have 0.15 to 0.4 of it, and some lie between.", "The hybrid's gaps of these glasses can miss those of real films by about 2 eV either way. Silica's is 9.9 eV against a measured 8.9 (Afanas'ev and Stesmans, 2000), and MgO's barriers on GaN are 2.3 eV for holes and 0.1 for electrons, against a measured 1.2 and 2.8 (Supardan and colleagues, 2019)."], "quench_ps": 13.8, "partly_crystallised": true, "density_g_cm3": 7.661, "optical_permittivity_zz": 3.875, "gap_ev": {"r2scan": 3.856, "hse06": 4.854, "dielectric_dependent_pbe0": 5.661, "dielectric_dependent_pbe0_with_vibrations": 5.246}, "cations": {"Sc": {"anions_around": 5.5, "median_bond_angstrom": 2.108}, "Tb": {"anions_around": 6.222, "median_bond_angstrom": 2.3}}, "largest_force_left_ev_angstrom": 0.027, "structure_from_learned_potential": {"lattice_angstrom": [[11.451, 0.0, 0.0], [0.0, 11.451, 0.0], [0.0, 0.0, 11.451]], "sites_fractional": [["Sc", 0.362, 0.7068, 0.3123], ["O", 0.0084, 0.8775, 0.4704], ["O", 0.9406, 0.3223, 0.2084], ["Tb", 0.6488, 0.4179, 0.5952], ["Tb", 0.9548, 0.1329, 0.8589], ["Tb", 0.836, 0.2202, 0.4654], ["Tb", 0.9703, 0.535, 0.5856], ["Tb", 0.314, 0.153, 0.3014], ["O", 0.8785, 0.0545, 0.5532], ["O", 0.4354, 0.0234, 0.3656], ["O", 0.0112, 0.496, 0.7717], ["Tb", 0.5706, 0.9322, 0.2637], ["O", 0.664, 0.2218, 0.5738], ["Tb", 0.4583, 0.9343, 0.8174], ["O", 0.5279, 0.4085, 0.4508], ["Tb", 0.6806, 0.2413, 0.8668], ["Tb", 0.0776, 0.063, 0.5131], ["O", 0.4409, 0.8092, 0.1854], ["Tb", 0.1752, 0.4076, 0.7578], ["Tb", 0.0779, 0.7501, 0.3446], ["O", 0.8512, 0.303, 0.951], ["O", 0.1496, 0.4997, 0.0587], ["Tb", 0.8683, 0.4662, 0.3164], ["O", 0.3917, 0.551, 0.0475], ["Tb", 0.5728, 0.4521, 0.2642], ["Tb", 0.7912, 0.1961, 0.1592], ["O", 0.6258, 0.0964, 0.1771], ["O", 0.2552, 0.7461, 0.4551], ["Tb", 0.7237, 0.9572, 0.9373], ["Tb", 0.9611, 0.6627, 0.8483], ["Sc", 0.5088, 0.1926, 0.0815], ["O", 0.7178, 0.8214, 0.3089], ["Tb", 0.2368, 0.6469, 0.9891], ["O", 0.3821, 0.3074, 0.9934], ["Tb", 0.9272, 0.8638, 0.6513], ["Tb", 0.2964, 0.4078, 0.1509], ["O", 0.6768, 0.045, 0.4163], ["Tb", 0.2451, 0.674, 0.6452], ["O", 0.2714, 0.5633, 0.8156], ["O", 0.4933, 0.0197, 0.6393], ["Tb", 0.6605, 0.7127, 0.4619], ["O", 0.4578, 0.2877, 0.2342], ["O", 0.0405, 0.0125, 0.7323], ["O", 0.7173, 0.3117, 0.3151], ["O", 0.8814, 0.8499, 0.8797], ["Tb", 0.2893, 0.9064, 0.1095], ["Tb", 0.5174, 0.7013, 0.0329], ["O", 0.8719, 0.6754, 0.6754], ["O", 0.6109, 0.3934, 0.7868], ["O", 0.3799, 0.2284, 0.4772], ["O", 0.0262, 0.2441, 0.4641], ["O", 0.3389, 0.8309, 0.7], ["Tb", 0.3262, 0.4106, 0.4569], ["O", 0.3825, 0.5327, 0.3017], ["O", 0.7155, 0.5796, 0.3296], ["Tb", 0.3662, 0.1628, 0.6576], ["Tb", 0.9867, 0.8967, 0.0441], ["O", 0.6434, 0.3143, 0.0505], ["O", 0.3552, 0.8234, 0.9549], ["O", 0.2148, 0.7529, 0.2046], ["O", 0.6689, 0.8248, 0.0669], ["O", 0.2209, 0.3322, 0.3229], ["O", 0.1478, 0.0716, 0.3271], ["O", 0.1405, 0.9991, 0.9928], ["O", 0.781, 0.0969, 0.7884], ["O", 0.622, 0.6046, 0.6105], ["Tb", 0.4433, 0.4591, 0.8662], ["O", 0.0921, 0.7596, 0.7048], ["Tb", 0.8439, 0.9449, 0.3794], ["Sc", 0.747, 0.473, 0.0097], ["O", 0.0959, 0.7671, 0.9503], ["Tb", 0.687, 0.0244, 0.6202], ["O", 0.3126, 0.0624, 0.8223], ["Tb", 0.7756, 0.701, 0.1741], ["O", 0.6373, 0.8771, 0.7862], ["O", 0.8715, 0.5254, 0.1221], ["O", 0.1828, 0.4955, 0.5798], ["Tb", 0.0163, 0.3726, 0.0386], ["O", 0.7883, 0.5994, 0.902], ["O", 0.1005, 0.2639, 0.8755], ["Tb", 0.2447, 0.1697, 0.9726], ["O", 0.1538, 0.2557, 0.1211], ["O", 0.3612, 0.0829, 0.1169], ["O", 0.3518, 0.3414, 0.7234], ["O", 0.9873, 0.5935, 0.3993], ["Tb", 0.6833, 0.6886, 0.765], ["O", 0.6347, 0.5683, 0.1101], ["O", 0.2487, 0.0377, 0.577], ["Sc", 0.0643, 0.226, 0.2899], ["O", 0.4914, 0.7819, 0.4164], ["O", 0.8957, 0.1142, 0.3018], ["Tb", 0.5623, 0.1998, 0.401], ["O", 0.8737, 0.0584, 0.0242], ["O", 0.5296, 0.6329, 0.8598], ["O", 0.7553, 0.8515, 0.5566], ["Tb", 0.1802, 0.9101, 0.8091], ["O", 0.9417, 0.8156, 0.2128], ["O", 0.8349, 0.4174, 0.5203], ["Tb", 0.378, 0.9094, 0.5181], ["O", 0.5677, 0.0922, 0.9266]]}, "structure_after_r2scan": {"lattice_angstrom": [[11.84, -0.017, 0.306], [-0.017, 11.496, -0.236], [0.306, -0.236, 10.939]], "sites_fractional": [["Sc", 0.361, 0.7025, 0.3109], ["O", 0.0086, 0.8681, 0.4668], ["O", 0.9363, 0.3069, 0.2055], ["Tb", 0.6666, 0.4267, 0.5989], ["Tb", 0.9488, 0.1387, 0.8417], ["Tb", 0.8385, 0.2043, 0.4578], ["Tb", 0.9812, 0.5212, 0.5919], ["Tb", 0.3154, 0.1577, 0.3308], ["O", 0.8801, 0.0477, 0.5538], ["O", 0.455, 0.0359, 0.3676], ["O", 0.0071, 0.4896, 0.7933], ["Tb", 0.5805, 0.9347, 0.2506], ["O", 0.6667, 0.2253, 0.6119], ["Tb", 0.4503, 0.9329, 0.8221], ["O", 0.5421, 0.4139, 0.4615], ["Tb", 0.6728, 0.2386, 0.8369], ["Tb", 0.0789, 0.048, 0.5072], ["O", 0.4283, 0.8276, 0.1973], ["Tb", 0.1818, 0.4246, 0.7864], ["Tb", 0.0752, 0.7342, 0.3375], ["O", 0.8407, 0.3005, 0.9338], ["O", 0.1555, 0.4887, 0.0161], ["Tb", 0.866, 0.4592, 0.3149], ["O", 0.3816, 0.5629, 0.0514], ["Tb", 0.5771, 0.4397, 0.2557], ["Tb", 0.7843, 0.2029, 0.1424], ["O", 0.639, 0.0764, 0.1292], ["O", 0.2491, 0.7498, 0.449], ["Tb", 0.7151, 0.9713, 0.9469], ["Tb", 0.9591, 0.6659, 0.8622], ["Sc", 0.5036, 0.1928, 0.0784], ["O", 0.7125, 0.8158, 0.3005], ["Tb", 0.2314, 0.6631, 0.9965], ["O", 0.383, 0.3127, 0.008], ["Tb", 0.9261, 0.8585, 0.6587], ["Tb", 0.2856, 0.4165, 0.1539], ["O", 0.6915, 0.0516, 0.4131], ["Tb", 0.2422, 0.6784, 0.6409], ["O", 0.2863, 0.5834, 0.8109], ["O", 0.4899, 0.0209, 0.636], ["Tb", 0.6515, 0.7091, 0.4573], ["O", 0.4777, 0.2686, 0.2509], ["O", 0.0486, 0.0068, 0.7224], ["O", 0.721, 0.3021, 0.3214], ["O", 0.8761, 0.8552, 0.8822], ["Tb", 0.272, 0.9244, 0.1383], ["Tb", 0.5079, 0.7083, 0.0427], ["O", 0.8792, 0.6662, 0.6819], ["O", 0.6361, 0.4253, 0.8145], ["O", 0.3939, 0.2437, 0.4948], ["O", 0.0258, 0.2171, 0.4412], ["O", 0.3272, 0.842, 0.6963], ["Tb", 0.3434, 0.4204, 0.4718], ["O", 0.3963, 0.5304, 0.3051], ["O", 0.7174, 0.5724, 0.3222], ["Tb", 0.3644, 0.1663, 0.6696], ["Tb", 0.9769, 0.9145, 0.0569], ["O", 0.6404, 0.3167, 0.0575], ["O", 0.3373, 0.8354, 0.9627], ["O", 0.2186, 0.7339, 0.1986], ["O", 0.6571, 0.8251, 0.0643], ["O", 0.248, 0.337, 0.3346], ["O", 0.1598, 0.0431, 0.2957], ["O", 0.1367, 0.0076, 0.0127], ["O", 0.7789, 0.0866, 0.7862], ["O", 0.6382, 0.6091, 0.618], ["Tb", 0.4462, 0.4763, 0.8712], ["O", 0.0882, 0.7542, 0.7103], ["Tb", 0.8462, 0.9265, 0.3745], ["Sc", 0.7349, 0.465, 0.9837], ["O", 0.0861, 0.777, 0.9624], ["Tb", 0.6837, 0.0141, 0.6249], ["O", 0.3032, 0.0584, 0.8232], ["Tb", 0.7701, 0.6871, 0.1506], ["O", 0.6323, 0.8871, 0.7865], ["O", 0.865, 0.5068, 0.1096], ["O", 0.1828, 0.4933, 0.5925], ["Tb", 0.0064, 0.3764, 0.0283], ["O", 0.7843, 0.6248, 0.9294], ["O", 0.0995, 0.2594, 0.8721], ["Tb", 0.2413, 0.1744, 0.9793], ["O", 0.1461, 0.272, 0.1262], ["O", 0.3586, 0.0921, 0.1197], ["O", 0.3557, 0.3496, 0.7417], ["O", 0.9946, 0.5762, 0.3961], ["Tb", 0.6919, 0.7026, 0.7768], ["O", 0.6223, 0.5647, 0.1004], ["O", 0.2572, 0.0641, 0.54], ["Sc", 0.0512, 0.1868, 0.2608], ["O", 0.4846, 0.7717, 0.4232], ["O", 0.902, 0.0864, 0.273], ["Tb", 0.5664, 0.2023, 0.4169], ["O", 0.8767, 0.0694, 0.0121], ["O", 0.5248, 0.6551, 0.8559], ["O", 0.7594, 0.8421, 0.5554], ["Tb", 0.1756, 0.9086, 0.8225], ["O", 0.9374, 0.8012, 0.2136], ["O", 0.8469, 0.4045, 0.5231], ["Tb", 0.3787, 0.9151, 0.5115], ["O", 0.5519, 0.1061, 0.9029]]}, "run_times": ["r²SCAN and HSE06 on the channel's crystal in our DFT code (8 atoms): 8 s on 16 vCPUs (Intel Xeon).", "melt, quench and vibrations of the glass with PET-MAD, 6 runs (100 atoms): 1,042 to 1,573 s each on 4 vCPUs (AMD EPYC, Intel Xeon).", "r²SCAN relaxation of the glass in our DFT code, 6 runs (100 atoms): 205 to 774 s each on 16 vCPUs (Intel Xeon).", "levels of the glass in our DFT code, once with HSE06 and twice with dielectric-dependent PBE0, 6 runs (100 atoms): 378 to 716 s each on 16 vCPUs (Intel Xeon).", "melt and quench of the insulator on the channel with PET-MAD, 10 runs (275 atoms): 1,045 to 3,206 s each on 16 vCPUs (AMD EPYC, Intel Xeon).", "r²SCAN relaxation of the stack in our DFT code, 10 runs (371 atoms): 360 to 822 s each on 16 vCPUs (Intel Xeon)."]}